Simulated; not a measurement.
{"formula": "MgHfIrGa", "space_group": "F-43m", "property": "optical response and colour of a metal", "method": {"name": "r²SCAN", "program": "dft", "known_error": "In our tests on 21 metals, its reflectance near 633 nm missed the measured one by 4 percentage points in the median, but by 19 to 28 in copper, TiN and AuAl₂, and in an earlier test by 38 in VN."}, "notes": ["The spectrum is that of independent particles, without local fields or spin–orbit coupling. The free electrons' damping isn't calculated, but taken as 0.1 eV. The transitions between bands are smeared by 0.1 eV, and their lifetimes, which would smooth peaks and dips, are left out.", "A reflectance is a flat surface's at normal incidence, and the colour is that of its mirror reflection in daylight. They and ε are means over polarisations. The film is free-standing and has that mean ε, and the sunlight is AM1.5G. The sphere is far smaller than the wavelength, and a value for a range is a mean over photon energy. The dip is the lowest clear local minimum from 390 to 750 nm, and its place is only rough.", "The lowest plasmon is taken as the first energy at which ε₁ rises through zero with an ε₂ under 2, or under 5 if that zero is sharp. The strongest peak of energy loss can lie far higher. Over 8 eV ε₁ often grazes zero, so the plasmon can be many eV wide, and another zero could have counted. Its energy hasn't been tested against measurement."], "values": {"unscreened_plasma_energy_of_free_electrons_eV": 3.7, "lowest_plasmon_eV": 13.7, "interband_onset_eV": null, "reflectance_percent": {"450 nm": 43, "550 nm": 45, "633 nm": 46, "650 nm": 47}, "permittivity_at_633_nm": {"ε1": 3.7, "ε2": 15}, "dip_in_reflectance": {"wavelength_nm": 400, "reflectance_percent": 41}, "interband_ε2": {"0.5 eV": 15, "0.75 eV": 47, "1 eV": 32, "1.25 eV": 45, "1.5 eV": 22, "2 eV": 15, "3 eV": 13, "5 eV": 15}, "colour_CIELAB": {"L*": 73, "a*": 1, "b*": 3, "C*": 3}, "sunlight_absorbed_by_an_opaque_piece_percent": 47, "daylight_through_a_10_nm_film_percent": 30, "absorption_of_a_small_sphere_in_water_um2_per_um3": {"400 to 700 nm": 13, "700 to 1350 nm": 5.4}, "mean_interband_ε2_from_800_to_2500_nm": 36}, "structure": {"cell": {"a": 6.439}, "sites": [["Mg", "4a", 0, 0, 0], ["Hf", "4b", 0.5, 0.5, 0.5], ["Ir", "4c", 0.25, 0.25, 0.25], ["Ga", "4d", 0.75, 0.75, 0.75]], "relaxed_in": "r²SCAN", "starting_structure": "a calculated one from the Open Quantum Materials Database"}, "ground_state": {"method": "r²SCAN", "program": "dft", "energy_above_hull_meV_per_atom": 108, "magnetic_order": "none"}, "notes_on_the_results": {"notes": ["The mean ε₁ first rises through zero at 0.47 eV, but with an ε₂ of 22 that is too damped to count as a plasmon. The lowest zero that is sharp, or has little loss, is the plasmon at 13.70 eV.", "Up to 8 eV, the mean ε₂ of the transitions between bands has local peaks of 51 at 0.7 eV, 45 at 1.2 eV, 26 at 3.8 eV and 6.7 at 7.4 eV. It is already over 1 at 0.3 eV, the lowest energy that is looked at, so no onset is given. A clear window, in which it stays under 1 just above the plasmon, is looked for only where the plasmon lies under 5 eV.", "Between 0.5 and 5 eV, a small sphere of it in water absorbs with its most prominent peak at 2.92 eV, where its cross-section for each volume is 15 μm² per μm³ and ε is 6.7 + 13i. By 5 eV that cross-section has risen further, to 37. The sphere's plasmon needs ε₁ near −3.5 and a small ε₂."]}, "run_times": {"this_property": ["r²SCAN single point with independent-particle optics (4 atoms, 1,024 k-points, 65 bands, k·p interpolation between the k-points): 39 s on 4 vCPUs (Intel Xeon)."]}}